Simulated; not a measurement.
{"formula": "TiNBr", "space_group": "Pmmn", "property": "point defect", "of": {"defect": "N vacancy"}, "method": {"name": "HSE06 supercell at one k-point, with the atoms held where r²SCAN+rVV10 left them after a search in PBEsol, and corrected for its size", "program": "VASP 6.6.1, with our DFT code for the band gap and the permittivities, our DFT code for the step to the valence-band top, and pydefect 0.10.1 for the correction", "known_error": "Seven anion vacancies' levels were 0.5 eV from measured ones on average. Any check of this hybrid's levels against measurement, here or in the notes, used r²SCAN's step from the supercell's highest filled level to the valence-band top. None was repeated with the hybrid's own step, which is used here. That step is calculated in our DFT code, and is taken to be the same in VASP."}, "notes": ["Charges from +3 to +1 were calculated, in a supercell of 48 atoms whose images lie 10.3 Å apart. There, at one mean-value k-point, away from Γ, VASP relaxed five defect structures with PBEsol, and then, with r²SCAN+rVV10, the best at each charge that the defect held. A relaxation stops, often at its first step in the second functional, once it is predicted to gain under 4 meV more in the first or 8 meV in the second, and that gain is counted. One that runs out of steps may have up to 50 meV left. The size correction (after Kumagai and Oba) uses a static permittivity of 5 to 78 by axis."], "caution": "Some of these results are doubtful; see the notes after them.", "values": {"host_band_gap_eV": 1.6, "stable_charges": [3, 2, 1, 0], "further_charges_may_be_stable": true, "transition_levels": [{"charges": "+3/+2", "above_valence_band_eV": 1.14, "below_conduction_band_eV": 0.46}, {"charges": "+2/+1", "above_valence_band_eV": 1.23, "below_conduction_band_eV": 0.37}, {"charges": "+1/0", "above_valence_band_eV": 1.59, "below_conduction_band_eV": 0.01, "kind": "shallow donor"}]}, "structure": {"origin_choice": 2, "cell": {"a": 3.354, "b": 3.913, "c": 8.333}, "sites": [["Ti", "2a", 0.25, 0.25, 0.0903], ["N", "2b", 0.25, 0.75, 0.041], ["Br", "2b", 0.25, 0.75, 0.6718]], "relaxed_in": "r²SCAN+rVV10", "starting_structure": "a measured one from the Crystallography Open Database"}, "ground_state": {"method": "r²SCAN+rVV10", "program": "our DFT code", "energy_above_hull_meV_per_atom": 0, "magnetic_order": "none"}, "notes_on_the_results": {"notes": ["VASP then ran HSE06 on three of the defect's structures and on the perfect cell, with the atoms held. Those are the states that were stable in r²SCAN or might become so, and the hybrid hasn't tested any other charge. The valence-band top is the perfect cell's highest level, moved by HSE06's own step from its k-point to the true top, and the gap of 1.6 eV is HSE06's by our DFT code. The step from the perfect cell's highest filled level to the valence-band top is 0.39 eV, by two HSE06 runs in our DFT code on r²SCAN+rVV10's structures: the perfect supercell at its one k-point, and the crystal's own cell on a k-mesh. Having only one k-point shifts that level, usually downwards through the exact exchange, and counting the step from it cancels that error.", "As the Fermi level rises through the gap, the defect's charge goes from +3 to +2, then +1, then 0. (+3/+2) lies 1.14 eV above the valence-band top and 0.46 eV below the conduction-band bottom. (+2/+1) lies 1.23 eV above the valence-band top and 0.37 eV below the conduction-band bottom. (+1/0) is shallow: no supercell had that charge, and a hydrogen-like model with a calculated band mass of 0.4 free-electron masses binds it by roughly 0.01 eV. No negative state was found to be stable in the gap.", "Counting from the valence-band top, the study from r²SCAN+rVV10's energies, in the same gap, has (+3/+2) at 1.07 eV; (+2/+1) at 1.17 eV; (+1/0) shallow, about 0.01 eV from the conduction-band bottom by a hydrogen-like model. Not all of that study's levels are settled.", "At a charge of +3, its 4 nearest Ti (at first 2.00 Å away) move about 0.3 Å outwards. At a charge of +2, with one unpaired electron and 74% of the atoms' spin on four Ti, its 4 nearest Ti (at first 2.00 Å away) move about 0.2 Å outwards. At a charge of +1, its 4 nearest Ti (at first 2.00 Å away) move about 0.15 Å outwards.", "No run was made at a charge of 0, so a deeper state there isn't ruled out. No run was made at a negative charge, since the search stops where PBEsol shows no level of the defect's own for more electrons, so such a state isn't ruled out.", "A shallow level's depth isn't the hybrid's own, since the model takes its mass and permittivity from the study in r²SCAN. The charge +2 is stable by only 0.05 eV, which is within this method's error, so it may not be stable at all.", "The remaining notes are on the crystal's structure and ground state.", "At its size, the gap in r²SCAN+rVV10 is typically 20 to 40% too narrow, by our tests, and can be under half the real one."]}, "run_times": {"this_property": ["Our DFT code, r²SCAN single point, 2 runs (6 atoms): 5 s (336 k-points) and 7 s (80 k-points) on 4 vCPUs.", "Our DFT code, r²SCAN single point with band energies, 2 runs (6 atoms, 210 k-points): 4 s (bands at 12 k-points) and 13 s (bands at 219 k-points) on 4 vCPUs.", "Our DFT code, HSE06 single point (6 atoms, 128 k-points): 12 s on 16 vCPUs (Intel Xeon).", "Our DFT code, r²SCAN single point with band energies (6 atoms, 216 k-points, bands at 4 k-points): 7 s on 4 vCPUs (Intel Xeon).", "Our DFT code, r²SCAN DFPT Γ-point phonons, permittivity and Born charges with their ground state (6 atoms, 210 k-points, 1,666-point k-mesh for the density and further k-points of its own for the field's response): 2.3 min on 16 vCPUs (Intel Xeon).", "pydefect, finite-size charge corrections, 11 runs: 2 to 3 s each on 4 vCPUs, summing to 25 s.", "Our DFT code, HSE06 single point of the perfect supercell for the step to the valence-band top (48 atoms, 1 k-point): 26 s on 16 vCPUs (Intel Xeon).", "Our DFT code, HSE06 single point with band edges for the step to the valence-band top (6 atoms, 168 k-points): 27 s on 16 vCPUs (Intel Xeon).", "Its runs, timed or not, include those on the perfect crystal, and the semilocal search for the defect's structures."]}}